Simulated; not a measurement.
{"formula": "SrY2Si3O10", "space_group": "P2_1/m", "property": "band gap under pressure", "method": {"name": "r²SCAN, from cells of slightly less and more volume with the shape and atoms relaxed, at 0 K", "program": "dft", "known_error": "In our tests of r²SCAN on nine mostly stiff crystals without moments, the gap's dE/d ln V was on average 1.0 eV from the measured one and its dE/dP 7 meV per GPa, though a soft crystal's error per GPa can be many times that."}, "notes": ["The remaining notes are on the crystal's structure and ground state.", "The gap in r²SCAN is typically 20 to 30% too narrow, by our tests."], "caution": "Some of these results are doubtful; see the notes after them.", "values": {"gap_slope_with_pressure_meV_per_GPa": 50.7, "gap_slope_with_log_volume_eV": -4.62, "least_direct_gap_slope_with_log_volume_eV": -4.46, "hydrostatic_bulk_modulus_GPa": 91.2}, "structure": {"cell": {"a": 5.432, "b": 11.851, "c": 6.819, "beta": 105.75}, "sites": [["Sr", "2e", 0.2293, 0.25, 0.5149], ["Y", "4f", 0.171, 0.5967, 0.184], ["Si", "2e", 0.4092, 0.25, 0.0275], ["Si", "4f", 0.3005, 0.5596, 0.7028], ["O", "2e", 0.1203, 0.25, 0.878], ["O", "2e", 0.6171, 0.25, 0.8968], ["O", "4f", 0.1156, 0.5465, 0.8548], ["O", "4f", 0.1476, 0.6243, 0.4987], ["O", "4f", 0.4213, 0.0605, 0.6696], ["O", "4f", 0.4465, 0.1396, 0.1791]], "relaxed_in": "r²SCAN", "starting_structure": "a guess, made by putting other elements into a known structure and scaling its cell"}, "ground_state": {"method": "r²SCAN", "program": "dft", "energy_above_hull_meV_per_atom": 9, "band_gap_eV": 5.4, "magnetic_order": "none"}, "notes_on_the_results": {"notes": ["With 2% less and more volume (steps of 0.02 in ln V), and the shape and atoms relaxed, the pressure changes by +1.92 and −1.73 GPa, which is a bulk modulus of 91.2 GPa. Each 1% of volume changes a by 0.26%, b by 0.55% and c by 0.25%, and the angles too.", "The r²SCAN gap changes by +92 meV when squeezed and by −93 meV when stretched, so dE/d ln V is −4.62 eV and dE/dP is 50.7 meV per GPa.", "The least direct gap changes by +90 meV when squeezed and by −89 meV when stretched, so its dE/d ln V is −4.46 eV and its dE/dP is 48.9 meV per GPa.", "Its elastic constants didn't settle whether the structure is mechanically stable, and these results are for it with its symmetry kept.", "The remaining notes are on the crystal's structure and ground state.", "The crystal lies 9 meV per atom above another structure of this formula, a measured one (COD 9016530) in space group P-1."]}, "run_times": {"this_property": ["r²SCAN relaxation in a fixed cell, 7 runs (32 atoms, 100 k-points): from 32 s (2 steps) to 71 s (6 steps) on 16 vCPUs (Intel Xeon), summing to 6.6 min.", "r²SCAN single point with band energies, 3 runs (32 atoms, 24 k-points, bands at 37 k-points): 8 to 17 s each on 16 vCPUs, summing to 39 s.", "Together these used 1.9 vCPU-hours."]}}